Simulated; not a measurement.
{"formula": "KIr2As2", "space_group": "I4/mmm", "property": "Bader charges", "method": {"name": "r²SCAN, with Bader's analysis of the density", "program": "our DFT code", "known_error": "In our tests on over 100 crystals, our DFT code's and VASP's mean charges of an element differed by 0.01 e in the median, and by about 0.3 e at most, in perchlorates, where our DFT code's match a calculation with all the electrons."}, "notes": ["A Bader charge is not an oxidation state: in a salt it's usually smaller, and in an alloy it also counts how the atoms share the space.", "Our own script averages the atoms' charges, and gives any maximum of the density on a bond between two like atoms of a non-metal or metalloid to those atoms.", "Electrons between the atoms, as in an electride, count as an atom's unless the density has a maximum there.", "The values leave out spin–orbit coupling."], "values": {"mean_charges_e": {"K": 0.8, "Ir": -0.38, "As": -0.02}, "mean_basin_volumes_Å3": {"K": 20.5, "Ir": 20.6, "As": 23.2}}, "structure": {"cell": {"a": 4.023, "c": 13.381}, "sites": [["K", "2a", 0, 0, 0], ["Ir", "4d", 0, 0.5, 0.25], ["As", "4e", 0, 0, 0.3536]], "relaxed_in": "r²SCAN", "starting_structure": "a calculated one from the Materials Project"}, "ground_state": {"method": "r²SCAN", "program": "our DFT code", "energy_above_hull_meV_per_atom": 0, "magnetic_order": "none"}, "run_times": {"this_property": ["Our DFT code, r²SCAN single point with Bader charges (5 atoms, 800 k-points): 13 s on 4 vCPUs (Intel Xeon)."]}}